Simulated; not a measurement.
{"formula": "TiAl3", "space_group": "I4/mmm", "property": "thermal expansion", "method": {"name": "the quasi-harmonic approximation to first order (Grüneisen's relation), by finite displacements in r²SCAN", "program": "The DFT code for the forces and stresses, with our own scripts for the phonons and their sums", "known_error": "In our test of r²SCAN on 24 metals, mostly elements, the mean coefficient near 300 K was typically 10% from the measured one, and nine in ten were within 27%, while along an axis r²SCAN and PBEsol differed by up to 7 × 10⁻⁶/K in seven metals, and by 17 in a layered one."}, "notes": ["The phonons are frozen waves at 3 special wavevectors, in supercells of up to 16 atoms, with the crystal pulled and pushed by up to 0.8%.", "The modes and the stiffness are kept as at 0 K, so above 300 K a real crystal's coefficient usually rises further than these do.", "The full quasi-harmonic approximation, which lets the crystal soften as it swells and here, as a simplification, takes each frequency as a straight line in the strain, is no surer than the first order.", "In our test, a finer set of wavevectors typically moved the Grüneisen parameter of a group of modes by under 0.1, but by up to 0.4, and its mean frequency by up to 6%.", "The listed modes are at the volume of 0 K, and their Grüneisen parameters are for pressure from all sides. A single mode's is less sure than a group's, above all at a low frequency.", "In a metal the axes are much less sure than their mean.", "Left out are defects, melting and other changes of phase, and any anharmonicity beyond the modes' shift with strain.", "In our test the first-order coefficient in plain r²SCAN was 14 to 32% too low for Li, Na, K, Mg and Al.", "A mean coefficient is over the directions, and at one temperature unless a range is named. The bulk moduli are Reuss's bound. Those at 0 and 300 K are the static lattice's at those temperatures' volumes, so they have only the softening that comes from swelling. The modes are grouped by frequency, and their Grüneisen parameters are weighted by heat capacity. Those, the thermal pressures and any compliances are at the volume of 0 K with zero-point motion, and the mean coefficient is the thermal pressure over three times the modulus there.", "Wavevectors q are in the reciprocal axes of the conventional cell."], "caution": "The crystal's structure or ground state is in some doubt; see the notes after the results.", "structure": {"cell": {"a": 3.824, "c": 8.562}, "sites": [["Ti", "2a", 0, 0, 0], ["Al", "2b", 0, 0, 0.5], ["Al", "4d", 0, 0.5, 0.25]], "relaxed_in": "r²SCAN", "starting_structure": "a calculated one from the Materials Project"}, "values": {"mean_linear_expansion_at_300_K_1e-6_per_K": 10.3, "expansion_by_axis_at_300_K_1e-6_per_K": {"a": 9.9, "b": 9.9, "c": 11.1}, "thermal_pressure_by_axis_at_300_K_MPa_per_K": {"a": 3.5, "b": 3.5, "c": 3.5}, "compliances_at_0_K_per_TPa": {"S11 + S12": 3.65, "S13": -0.76, "S33": 4.62}, "mean_linear_expansion_by_temperature_1e-6_per_K": {"100 K": 4.3, "200 K": 8.7, "300 K": 10.3, "400 K": 10.9, "500 K": 11.3, "700 K": 11.6, "1000 K": 11.8, "1300 K": 12.0}, "mean_linear_expansion_from_300_to_1000_K_1e-6_per_K": 11.4, "fully_quasi_harmonic_expansion_at_300_K_1e-6_per_K": 10.7, "electrons_part_of_expansion_1e-6_per_K": 0.1, "mean_gruneisen_parameter_at_300_K": 1.5, "mean_frequency_by_third_of_the_modes_cm-1": {"lowest": 182, "middle": 267, "highest": 338}, "gruneisen_parameter_by_third_of_the_modes": {"lowest": 1.4, "middle": 1.5, "highest": 1.6}, "part_of_mean_expansion_by_third_of_the_modes_1e-6_per_K": {"lowest": 3.5, "middle": 3.5, "highest": 3.3}, "thermal_pressure_at_300_K_MPa_per_K": 3.5, "zero_point_swelling_percent_of_volume": 0.67, "volume_at_300_K_Å3_per_atom": 15.84, "density_at_300_K_g_per_cm3": 3.38, "static_bulk_modulus_GPa": 115, "bulk_modulus_at_0_K_GPa": 113, "bulk_modulus_at_300_K_GPa": 111, "heat_capacity_at_constant_pressure_at_300_K_J_per_K_mol_atoms": 22.4, "specific_heat_at_300_K_J_per_g_K": 0.694, "electrons_part_of_heat_capacity_J_per_K_mol_atoms": 0.3, "calculated_wavevectors": [{"at": "q = (0, 0, 1/2)", "percent_of_zone": 25.0, "modes_as_cm-1_and_gruneisen_parameter": [[103, 1.4], [103, 1.4], [148, 1.6], [221, 1.65], [221, 1.65], [240, 1.59], [264, 1.54], [318, 1.77], [342, 1.53], [342, 1.53], [359, 1.54], [359, 1.54]]}, {"at": "q = (1/2, 0, 0)", "percent_of_zone": 50.0, "modes_as_cm-1_and_gruneisen_parameter": [[166, 1.7], [222, 1.15], [229, 1.29], [247, 1.4], [267, 1.59], [274, 1.6], [275, 1.52], [288, 1.45], [296, 1.77], [312, 1.6], [315, 1.58], [332, 1.45]]}, {"at": "q = (1/2, 1/2, 1/2)", "percent_of_zone": 25.0, "modes_as_cm-1_and_gruneisen_parameter": [[160, 1.2], [172, 1.1], [183, 1.18], [183, 1.18], [184, 1.9], [255, 1.54], [255, 1.54], [259, 1.34], [363, 1.67], [364, 1.55], [364, 1.55], [385, 1.55]]}]}, "measured": ["The measured heat capacity is 22.62 J/(K·mol of atoms), at 298 K, by adiabatic calorimetry (Stuve and Ferrante, Bureau of Mines Report of Investigations 7834, 1974).", "Measured: bulk modulus 105.6 GPa (tI8, polycrystal, average of single-crystal constants).", "Measured: bulk modulus 97 GPa (ultrasonic pulse echo).", "Measured: density 3.3 g/cm³.", "Measured: density 3.45 g/cm³ (D0_22).", "Measured: heat capacity 98.38 J/(mol K) (298 K).", "Measured: linear thermal expansion coefficient 13.5 10⁻⁶/K.", "Measured: linear thermal expansion coefficient 10.65 10⁻⁶/K (293 to 1143 K).", "Measured: linear thermal expansion coefficient 14 10⁻⁶/K."], "ground_state": {"method": "r²SCAN", "program": "dft", "energy_above_hull_meV_per_atom": 9, "magnetic_order": "none"}, "notes_on_the_results": {"notes": ["The wavevectors were chosen by the learned potentials PET-OMAD and PET-MAD, which give 13.6 and 11.1 × 10⁻⁶/K for the mean coefficient, on structures that the potentials relaxed and DFT didn't. In our tests such a set typically missed a denser one's mean coefficient by 1%, and one time in ten by 4%, and an axis by three times as much.", "No mode at these wavevectors has a negative Grüneisen parameter.", "In DFT the crystal has no imaginary mode at the wavevectors that were calculated for these numbers, near the volume that zero-point motion gives it. The electrons are smeared by 0.25 eV, which can hide an instability that comes from states near the Fermi level. The crystal is stable throughout the zone in the learned potentials PET-OMAD, PET-MAD and PET-OMat, on structures that the potentials relaxed and DFT didn't.", "A separate calculation of its harmonic spectrum, by frozen waves, found no imaginary mode at its own wavevectors.", "The remaining notes are on the crystal's structure and ground state.", "The crystal lies 9 meV per atom above another structure of this formula, in space group I4/mmm too but with its atoms arranged differently."]}, "run_times": {"this_property": ["The learned potential PET-OMAD, relaxation, and quasi-harmonic phonons in supercells (4-atom unit cell): 59 s on 4 vCPUs (AMD EPYC).", "The learned potential PET-MAD, relaxation, and quasi-harmonic phonons in supercells (4-atom unit cell): 1.7 min on 4 vCPUs (AMD EPYC).", "The learned potential PET-OMat, relaxation, and quasi-harmonic phonons in supercells (4-atom unit cell): 61 s on 4 vCPUs (AMD EPYC).", "r²SCAN single point, 10 runs (4 atoms, 2,304 k-points): 5 to 7 s each on 4 vCPUs (AMD EPYC), summing to 55 s.", "r²SCAN single point, 20 runs (16 atoms): from 7 s to 14 s (both of those: 100 k-points) on 16 vCPUs (AMD EPYC), summing to 3.4 min.", "Together these used 73 vCPU-minutes."]}}